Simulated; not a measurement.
{"formula": "LaVO4", "space_group": "P4/nbm", "property": "elastic stiffness", "method": {"name": "r²SCAN, from the stresses under strains of about 1% with the atoms relaxed, at 0 K", "program": "dft", "known_error": "In our tests of r²SCAN on semiconductors and insulators without moments, the bulk modulus was typically 6% from the measured one (167 crystals), and the shear modulus 4%, mostly too high (57)."}, "notes": ["The constants are the independent ones, in Voigt's notation, with x along a and y in the plane of a and b.", "The first three moduli are a polycrystal's, as Hill's means of Reuss's and Voigt's bounds, and they give the sound speeds and the Debye temperature. The hydrostatic bulk modulus is a single crystal's, in the limit of zero pressure. The minimum conductivity is Cahill's estimate of what vibrations alone would carry in the same solid fully disordered, at high temperature, and isn't the crystal's.", "An elastically stable crystal can still have unstable vibrations.", "The remaining notes are on the crystal's structure and ground state.", "In our tests on thirteen oxides of pentavalent V, the gap in r²SCAN was from 13% narrower than the measured one to 30% wider, and more often wider."], "caution": "The crystal's structure or ground state is in some doubt; see the notes after the results.", "values": {"bulk_modulus_GPa": 131, "shear_modulus_GPa": 54.1, "young_modulus_GPa": 143, "poisson_ratio": 0.32, "elastically_stable": true, "elastic_constants_GPa": {"C11": 181, "C12": 95.8, "C13": 105, "C33": 207, "C44": 71.6, "C66": 47.2}, "density_g_per_cm3": 5.25, "hydrostatic_bulk_modulus_GPa": 130, "bulk_modulus_bounds_GPa": [130, 131], "shear_modulus_bounds_GPa": [52.7, 55.6], "universal_anisotropy_index": 0.29, "bulk_over_shear_modulus": 2.41, "young_moduli_along_x_y_z_GPa": [114, 114, 127], "linear_compressibilities_along_x_y_z_per_TPa": [2.89, 2.89, 1.9], "longitudinal_sound_speed_km_per_s": 6.21, "transverse_sound_speed_km_per_s": 3.21, "mean_sound_speed_km_per_s": 3.59, "debye_temperature_K": 451, "minimum_lattice_thermal_conductivity_W_per_m_K": 1.2}, "measured": ["Measured on LaVO4 (P21/c): bulk modulus 99 GPa (equation of state).", "Measured on LaVO4 (P21/c): bulk modulus 106 GPa (equation of state)."], "structure": {"origin_choice": 2, "cell": {"a": 5.789, "c": 4.788}, "sites": [["La", "2a", 0.25, 0.25, 0], ["V", "2d", 0.75, 0.25, 0.5], ["O", "8m", 0.0877, 0.9123, 0.2705]], "relaxed_in": "r²SCAN", "starting_structure": "a guess, made by putting other elements into a known structure and scaling its cell"}, "ground_state": {"method": "r²SCAN", "program": "dft", "energy_above_hull_meV_per_atom": 69, "magnetic_order": "none"}, "notes_on_the_results": {"notes": ["The remaining notes are on the crystal's structure and ground state.", "The crystal's relaxation began in space group P2/c with 12 atoms in the primitive cell, and ended within 0.03 Å of the higher symmetry of space group P4/nbm.", "The crystal lies 69 meV per atom above another structure of this formula, one from the Materials Project in space group I4_1/amd.", "Another structure of this formula, a measured one (COD 2300278) in space group P2_1/c, lies 59 meV per atom below the crystal."]}, "run_times": {"this_property": ["r²SCAN relaxation in a fixed cell for the elastic constants, 8 runs (12 atoms, 108 k-points): from 10 s to 13 s (both of those: 5 steps) on 16 vCPUs (AMD EPYC), summing to 92 s."]}}